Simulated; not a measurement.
{"formula": "CuCrW2O8", "space_group": "C2/c", "property": "band gap", "method": {"name": "HSE06, without phonons or spin–orbit coupling, but for the values that name the coupling", "program": "dft", "known_error": "In our tests on 44 magnetic insulators of 3d metals, HSE06 missed the measured gap, mostly an edge of absorption, by 0.7 eV on average, and was usually too wide."}, "notes": ["HSE06's band edges were sought on its k-mesh, at points where the ground state's bands lie at or near their edges, and where its own levels pointed to a narrower gap. So a place that symmetry doesn't fix is usually taken from those bands, and is only rough.", "That is with the moments along c, and is only an estimate, since a magnet's band edges may be other states in the two methods.", "Coordinates of k are in the reciprocal axes of the conventional cell.", "The remaining notes are on the crystal's structure and ground state.", "r²SCAN binds monovalent Cu in oxides too weakly against divalent Cu and the metal, by about 0.1 eV for each Cu atom in our test against measurement. So it makes Cu₂O unstable against CuO and Cu, though the real one is stable.", "r²SCAN+U can choose the wrong magnetic order, or give one to a crystal that really has none."], "structure": {"cell": {"a": 9.244, "b": 11.368, "c": 4.923, "beta": 90.31}, "sites": [["Cu", "4e", 0, 0.1596, 0.25], ["Cr", "4e", 0, 0.6747, 0.25], ["W", "8f", 0.2489, 0.4106, 0.2572], ["O", "8f", 0.1178, 0.3189, 0.0846], ["O", "8f", 0.1228, 0.1947, 0.6076], ["O", "8f", 0.1354, 0.44, 0.5807], ["O", "8f", 0.145, 0.0486, 0.0563]], "relaxed_in": "r²SCAN+U (U = 1 eV on Cr and 3 eV on W)", "starting_structure": "a calculated one from the Alexandria database"}, "values": {"band_gap_eV": 1.64, "gap_type": "indirect", "valence_top_at": "near k = (0.7, 0, 0.47)", "conduction_bottom_at": "near k = (0.59, 0, 0.1)", "least_direct_gap_eV": 1.76, "least_direct_gap_at": "near k = (0.6, 0, 0.15)", "band_gap_with_spin_orbit_eV": 1.62, "sizes_of_the_largest_moments_within_atomic_spheres_μB": {"Cr": 2.44}}, "ground_state": {"method": "r²SCAN+U", "program": "dft", "energy_above_hull_meV_per_atom": 28, "band_gap_eV": 0.76, "band_gap_with_spin_orbit_eV": 0.74, "magnetic_order": "antiferromagnetic"}, "notes_on_the_results": {"notes": ["The gap with spin–orbit coupling is HSE06's, less the 0.02 eV that the coupling takes from the gap in r²SCAN+U on this structure."]}, "run_times": {"this_property": ["HSE06 single point with band energies (24 atoms, 30 k-points, bands at 8 k-points, spin-polarised): 1.7 min on 16 vCPUs (AMD EPYC)."]}}